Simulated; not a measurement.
{"property": "how strain changes a hop's barrier", "host": "hexagonal La2O3", "formula": "La2O3", "defect": "an interstitial Co", "symbol": "Co_i", "method": "Plane-wave PAW DFT, in a supercell of 120 sites with one k-point away from Γ, Gaussian smearing of 0.01 eV and no symmetry, at 0 K and without vibrations, dispersion or spin–orbit coupling. The starts are the lowest form and the highest saddle of the lowest path for long-range travel that a search with elastic bands had found in r²SCAN, without strain and with an older build. r²SCAN relaxed the atoms to 0.005 eV/Å without strain, and to 0.01 at each strain of the series. The saddle, to twice those forces, came from a minimum-mode search that tested its curvature and order once but not its ends, and was mostly followed by relaxations across that mode and our own Newton steps along it. HSE06 and PBEsol each moved the atoms again, without strain. Each method has its own lattice and elastic constants, and its cutoff's middle is 570 eV in r²SCAN, 510 eV in HSE06 and 510 eV in PBEsol. Each relaxed cell was searched for lower electronic states, with an open shell's net spin held. A strained one starts from the unstrained structure and magnetic order, so another form may come lower under strain. Dipoles come from the stress less the perfect supercell's, averaged over the defect's own symmetry.", "known_error": "This kind missed its check against measurements. The main methods missed five measured migration volumes, all small, by 93% of their mean size on average. Only one was in a host with a gap, germanium, where r²SCAN has the right sign but over twice the size. No saddle's anisotropy was checked. A migration volume can depend on the supercell's size, mostly in oxides and Ge. In r²SCAN a larger supercell changed 13 of 77 migration volumes by over 10% and 0.5 Å³, with a median of 19% among those. Ten of them were among the 32 in oxides, and two among the five in Ge.", "definitions": "Strain and stress are positive in tension. The conventional cell's a lies along x and its b in the plane of x and y, and tensors are listed as xx, yy, zz, yz, xz and xy. The elastic dipole is minus the formation energy's slope in the strain, with the atoms' chemical potentials fixed. The relaxation volume is that energy's slope in the pressure, where 1 Å³ is 6.24 meV/GPa. It's the crystal's change of volume at a fixed number of sites. An atom's listed neighbours are only its nearest, and may leave out bonds that are over about a tenth longer. The barrier is the saddle's energy over the lowest form's, which needn't lie beside it, and leaves out the defect's formation. The migration dipole is the saddle's less the mean over the lowest form's orientations, and a positive migration volume means that pressure raises the barrier. Under biaxial strain the crystal is a film on the named plane with a free face, and under uniaxial stress a bar along the named direction with free sides, both by linear elasticity. Slopes are for the printed orientation under each equivalent plane or direction. The series takes at each sign the one that lowers the energy most, as if the defect could turn, and does so for the form and the saddle separately, so it gives the easiest copy of this hop, which needn't be enough for long-range travel. The barrier's slopes hold only while a strain splits the lowest form's orientations by less than kT.", "notes": ["Another path's top lay within 0.15 eV of this saddle, and could come lower under strain.", "This charge needn't be the stable one at a given Fermi level.", "Without strain, one such path runs only within one plane, or any equivalent one, and the search found none as low that spreads further.", "All the methods share a supercell and k-point that needn't have the host's symmetry. Where an unpaired electron has nearly equal orbitals to choose from, that can pick one or turn the dipole."], "host_crystal": {"space_group": "P-3m1", "a_b_c_Å": {"r²SCAN": [3.935, 3.935, 6.127], "HSE06": [3.919, 3.919, 6.139], "PBEsol": [3.906, 3.906, 6.041]}, "volume_per_atom_Å3": {"r²SCAN": 16.43, "HSE06": 16.33, "PBEsol": 15.97}, "bulk_modulus_GPa": {"r²SCAN": 116, "HSE06": 117, "PBEsol": 117}, "elastic_constants_in_r²SCAN_GPa": {"C11": 212, "C12": 127, "C13": 85, "C14": 31, "C24": -31, "C33": 134, "C44": 64, "C56": 31, "C66": 43}, "band_gap_eV": {"r²SCAN": 4.23, "HSE06": 5.28, "PBEsol": 3.77}, "gap_under_pressure_meV_per_GPa": {"r²SCAN": 1.8, "HSE06": 5.2, "PBEsol": 2.1}}, "lowest_form": {"charge": 0, "net_spin_μB": 1, "structure_in_r²SCAN": {"point_group_within_0.04_Å": "m", "in_words": "One Co lies between the sites, with 2 O at 1.77 to 1.85 Å, 2 La at 2.47 Å and 1 La at 2.81 Å. The host's other largest moves are O by 0.64 Å, La by 0.36 Å and La by 0.35 Å. The largest moments, in μB, are 0.98 on Co.", "nearest_atoms_Å": ["Co 0.00 0.00 0.00", "O 1.23 0.72 1.04", "O -1.16 -0.67 -1.29", "La -1.43 1.85 -0.80", "La 0.88 -2.16 -0.81", "La -1.30 -0.74 2.37"]}, "Bader_charges_and_volumes_in_r²SCAN": "Co +0.23 e and 13.8 Å³; the perfect host's La +2.09 e and 18.8 Å³; the perfect host's O -1.39 e and 14.8 Å³", "elastic_dipole_eV": {"r²SCAN": [16.8, 19.2, 13.3, 0.2, 0.3, -2.0], "HSE06": [17.6, 20.1, 14.2, 0.2, 0.3, -2.2], "PBEsol": [16.5, 19.0, 13.3, 0.1, 0.2, -2.2]}, "relaxation_volume_Å3": {"r²SCAN": 20.8, "HSE06": 21.8, "PBEsol": 20.4}}, "saddle": {"charge": 0, "net_spin_μB": 1, "structure_in_r²SCAN": {"point_group_within_0.04_Å": "1", "in_words": "One Co lies between the sites, with 2 O at 1.84 to 1.92 Å, 1 La at 2.39 Å and 1 La at 2.57 Å. One O has 1 Co at 1.92 Å, 3 La at 2.34 to 2.48 Å and 1 La at 2.79 Å, and lies 0.81 Å from a site of O, which in the perfect crystal has 4 neighbours at a mean 2.39 Å. The host's other largest moves are La by 0.56 Å, La by 0.41 Å and O by 0.33 Å. The largest moments, in μB, are 1.01 on Co.", "nearest_atoms_Å": ["O -0.26 0.38 0.84", "Co 0.26 -0.38 -0.84", "O 1.66 -0.71 -1.99", "La -2.31 -0.73 0.81", "La -0.20 2.73 0.63", "La -0.27 0.62 -2.94", "La 1.93 -0.77 1.07", "La -0.23 0.43 3.63", "O -0.18 -2.12 2.36"]}, "Bader_charges_and_volumes_in_r²SCAN": "Co +0.32 e and 14.9 Å³; O -1.34 e and 12.2 Å³", "elastic_dipole_eV": {"r²SCAN": [10.1, 11.0, 13.4, -3.7, 0.4, -1.6], "HSE06": [9.9, 11.2, 14.0, -3.9, 0.5, -1.8], "PBEsol": [10.4, 10.8, 13.5, -3.7, 0.8, -1.6]}, "relaxation_volume_Å3": {"r²SCAN": 17.1, "HSE06": 17.3, "PBEsol": 17.1}}, "hop": {"largest_moves_between_its_ends": "Co by (1.0, 0.7, 0.3) Å", "barrier_eV": {"r²SCAN": 0.61, "HSE06": 0.66, "PBEsol": 0.59}, "migration_dipole_eV": {"r²SCAN": [-7.9, -7.0, 0.2, -3.7, 0.4, -1.6], "HSE06": [-8.9, -7.6, -0.2, -3.9, 0.5, -1.8], "PBEsol": [-7.4, -6.9, 0.3, -3.7, 0.8, -1.6]}, "migration_volume_Å3": {"r²SCAN": -3.6, "HSE06": -4.5, "PBEsol": -3.2}, "slopes_of_the_barrier": {"meV_per_%_of_biaxial_strain": {"(0 0 1)": {"r²SCAN": 151, "HSE06": 163, "PBEsol": 147}}, "meV_per_%_of_strain_under_uniaxial_stress": {"[1 0 0]": {"r²SCAN": 7, "HSE06": 2, "PBEsol": 5}, "[1 1 0]": {"r²SCAN": 66, "HSE06": 70, "PBEsol": 68}, "[0 1 0]": {"r²SCAN": 14, "HSE06": 11, "PBEsol": 14}}}, "classical_rates_with_an_assumed_prefactor_of_1e13_per_s": {"at_400_°C": {"log10_of_hops_per_s": {"r²SCAN": 8.4, "HSE06": 8.0, "PBEsol": 8.6}, "factor_at_1_GPa_of_pressure": {"r²SCAN": 1.5, "HSE06": 1.6, "PBEsol": 1.4}, "range_of_the_methods_in_decades": 0.5}}}, "agreement_of_the_methods": "Each of the defect's volumes and slopes has 3 methods. Of the 6 that aren't close to zero, they agree on every sign, and their range is a median 9% of the largest size.", "series_in_r²SCAN": {"hydrostatic_pressure": {"volume_change_%": [-1.5, 0.0, 1.5], "pressure_GPa": [1.79, 0.0, -1.68], "lowest_form": {"change_in_formation_energy_meV": [228, 0, -223], "mean_distance_from_Co_to_its_2_nearest_O_Å": [1.806, 1.811, 1.815]}, "saddle": {"change_in_formation_energy_meV": [190, 0, -183], "mean_distance_from_Co_to_its_2_nearest_O_Å": [1.87, 1.88, 1.888]}, "barrier_eV": [0.57, 0.609, 0.648]}, "biaxial_strain_on_(0 0 1)": {"strain_%": [-2.0, -1.0, 0.0, 1.0, 2.0], "stress_GPa": [-5.02, -2.41, 0.0, 2.2, 4.2], "volume_change_per_unit_strain": 0.73, "lowest_form": {"change_in_formation_energy_meV": [373, 189, 0, -194, -394], "mean_distance_from_Co_to_its_2_nearest_O_Å": [1.811, 1.811, 1.811, 1.811, 1.811]}, "saddle": {"change_in_formation_energy_meV": [50, 32, 0, -50, -120], "mean_distance_from_Co_to_its_2_nearest_O_Å": [1.871, 1.877, 1.88, 1.881, 1.877]}, "barrier_eV": [0.286, 0.452, 0.609, 0.753, 0.882]}, "uniaxial_stress_along_[1 0 0]_unless_another_is_named": {"strain_%": [-1.0, 0.0, 1.0], "stress_GPa": [-0.89, 0.0, 0.87], "volume_change_per_unit_strain": 0.14, "lowest_form": {"direction": ["[1 0 0]", null, "[0 1 0]"], "change_in_formation_energy_meV": [15, 0, -77], "mean_distance_from_Co_to_its_2_nearest_O_Å": [1.81, 1.811, 1.809]}, "saddle": {"direction": ["[1 1 0]", null, "[1 0 0]"], "change_in_formation_energy_meV": [-30, 0, -34], "mean_distance_from_Co_to_its_2_nearest_O_Å": [1.881, 1.88, 1.88]}, "barrier_eV": [0.563, 0.609, 0.652]}}, "run_times": ["r²SCAN relaxation and search for lower states of the perfect supercell, in the DFT code (120 atoms): 177 s on 8 vCPUs (AMD EPYC).", "r²SCAN relaxation and search for lower states, in the DFT code (121 atoms): 446 s on 8 vCPUs (Intel Xeon).", "r²SCAN relaxations and searches for lower states under strain of the perfect supercell, in the DFT code, 5 runs (120 atoms): 315 to 698 s each on 8 vCPUs (AMD EPYC).", "r²SCAN relaxations and searches for lower states under strain, in the DFT code (121 atoms): 4,085 s on 8 vCPUs (Intel Xeon).", "r²SCAN saddle search and search for lower states, in the DFT code (121 atoms): 4,112 s on 8 vCPUs (Intel Xeon).", "r²SCAN saddle searches and searches for lower states under strain, in the DFT code (121 atoms): 5,046 s on 8 vCPUs (AMD EPYC).", "HSE06 relaxation and search for lower states of the perfect supercell, in the DFT code (120 atoms): 48 s on one H200.", "HSE06 relaxation and search for lower states, in the DFT code (121 atoms): 46 s on one H100.", "HSE06 saddle search and search for lower states, in the DFT code (121 atoms): 65 s on one H100.", "PBEsol relaxation and search for lower states of the perfect supercell, in the DFT code (120 atoms): 154 s on 8 vCPUs (AMD EPYC).", "PBEsol relaxation and search for lower states, in the DFT code (121 atoms): 238 s on 8 vCPUs (AMD EPYC).", "PBEsol saddle search and search for lower states, in the DFT code (121 atoms): 671 s on 8 vCPUs (AMD EPYC)."]}